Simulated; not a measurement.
{"property": "core-level binding energies and their shifts (XPS)", "surface": "Mo(110), with half a layer of O in threefold hollows (2×1)", "species": "SiMe3Cl (chlorotrimethylsilane), after a reaction on the surface. It is split into C3H9Si (bonded to the surface's O) and Cl (bonded to the surface's Mo). Within the adsorbate 1 Si–Cl bond opened.", "structure_from": "r²SCAN+rVV10 in our DFT code relaxed it, after a search with a learned potential. That search was for the whole adsorbate and met this product on the way, so other products may lie lower, and the barrier to it wasn't calculated. In that functional it lies at -2.05 eV from the clean slab and the free adsorbate.", "series": ["Core levels of the products of the adsorption of trimethylsilyl compounds, Me3SiX, on Mo(110), with half a layer of O in threefold hollows (2×1), changing the group X", "Core levels of the products of the adsorption of SiMe3Cl on metals with adsorbed O, changing the metal, with its usual cover of O", "Core levels of the products of the adsorption of SiMe3Cl on the metals, nitrides and oxides that meet in selective deposition, changing the surface"], "slab": "The slab was cut from the bulk crystal, with 4 atomic layers. The lowest 2 are held at the bulk's places. Here its cell has 64 Mo, 8 O, Si, 3 C, 9 H and Cl in all, on 1.12 nm², which makes 0.89 of the added species per nm². The pattern of O is borrowed from W(110).", "definition": "A binding energy is the energy that takes one electron out of that atom's core shell, with the other electrons relaxed and the nuclei held, as in the main line of an X-ray photoelectron spectrum (XPS). It counts from the Fermi level. For a shift from a gas, the clean face's work function is added. A shift is this line less the other, so that a positive one is a higher binding energy. Its initial-state part is the change in the depth of the shell's Kohn–Sham level without a hole, and its final-state part is the rest, which is negative where the hole is better screened. Satellites, multiplets and vibrations are left out.", "method": "Plane-wave PAW DFT in VASP 6.6.1, in r²SCAN, RPBE and PBEsol, all on that one structure, with a cutoff of 450 eV, real-space projectors, Gaussian smearing of 0.15 eV, a Γ-centred 3×3 mesh, and the Coulomb kernel cut off across the vacuum. The PAW files are Mo_sv, O, Si_GW, C, H and Cl_GW. Each energy is the difference of two self-consistent total energies, with and without the hole (ΔSCF). The hole is spherical and has no spin, and the rest of the core is frozen. The runs have no spin. The electron goes to the Fermi level. Our own classical correction, for a charge and its mirror image with the calculated dipole, takes out the repulsion of the hole's periodic images. Charges are Bader's, from critic2, and count the hole's own. They're only a rough guide to a shift, since a hole makes its atom's basin swell, and the border between two atoms of one element moves easily. So a species' gain of Bader electrons overstates what the hole draws from the slab, most of all where its atom is bonded to the surface. A bond here is a distance within about 0.4 Å of the sum of two covalent radii. For H that is 0.3 Å, so a line's fragment may be named without an H that bridges to the surface.", "scale": "The calculation gives only differences, so each functional is made to match one measured line of each element, which no shift depends on: Si 2p3/2 at 107.1 eV in SiH4 gas (our estimate from the 107.3 eV that Ozaki et al., 2016 give for Si 2p, which we take for the doublet's centre); Cl 2p3/2 at 207.39 eV in HCl gas (as given by Beach, 1985); C 1s at 290.84 eV in CH4 gas (as given by Wang and Chong, 2025); Mo 3d5/2 at 227.9 eV from the Fermi level in molybdenum (as given by the X-Ray Data Booklet); O 1s at 539.9 eV in H2O gas (as given by Ozaki et al., 2016).", "known_errors": "Our lab check was on faces of metals, clean and with atoms or small molecules. r²SCAN missed 19 measured shifts of the substrate's own top atoms by 0.07 eV on average, or 20% of their mean size (RPBE by 0.06 eV and PBEsol by 0.06 eV), and by 0.1 at most, and had the right sign in 15 of the 15 of 0.2 eV or more. It missed 34 binding energies by 0.20 eV on average, or 0.05% (RPBE by 0.26 eV and PBEsol by 0.27 eV), and by 0.7 at most. In a change of those from one species or surface to another it missed by 0.29 eV, or 23% of the changes' mean size. That met our own marks. It had no case like this one, with such a species on this sort of substrate, so these values' errors may be larger. On the molecules by which we chose the PAW files, r²SCAN's shifts differed on average from those of all-electron PySCF, whose whole core relaxes, by 0.18 eV for Si (7%; 6 molecules; 0.11 eV in the final-state part alone), 0.09 eV for Cl (3%; 7 molecules; 0.03 eV in the final-state part alone), 0.05 eV for C (1%; 10 molecules; 0.03 eV in the final-state part alone), 0.17 eV for Mo (3%; 4 molecules; 0.04 eV in the final-state part alone) and 0.03 eV for O (2%; 8 molecules; 0.05 eV in the final-state part alone). In tests on Al, Cu or Ru, a line moved by 0.02 eV on average and 0.07 at most with the holes twice as far apart, at the same coverage (6 holes, in PBEsol); by 0.01 eV on average and 0.02 at most with a finer k-mesh (6 holes, in PBEsol); by 0.04 eV on average and 0.14 at most with a cutoff of 600 eV and exact projectors (6 holes, in r²SCAN). At the top of a tall species the holes' distance moved one by 0.11 eV. No thicker slab of a metal was tested. No shift of a surface species from a free molecule was checked against measurements, and such a one also has the error of the face's vacuum level. The lines are for this coverage, and include the field of the species in the other cells. In three PBEsol tests outside metals, a quarter of the coverage moved a line by 0.14 to 0.37 eV, or 14 to 27% of the species' change to the vacuum level. A line also depends on its structure: bonds 0.02 Å shorter moved one molecule's Hf 4f by 0.22 eV.", "substrate": {"about": "Its own lines are of a hole in a supercell of 64 atoms of the bulk crystal, at the slab's calculated lattice. The scales' crystals have lattices of their own, so even a pure metal's line can differ a little from the one that sets its scale.", "binding_energy_eV": {"Mo 3d5/2": {"r²SCAN": 227.9, "RPBE": 227.9, "PBEsol": 227.9}}, "clean_face's_work_function_eV": {"r²SCAN": 5.09, "RPBE": 4.9, "PBEsol": 5.16}, "work_function_with_the_species_in_r²SCAN_eV": 4.43}, "lines": [{"line": "Si 2p3/2", "atom": "Si1", "which_is": "Si in C3H9Si, bonded to 3 C, and to O of the surface", "atoms_like_it_with_itself": 1, "bond_lengths_ang": {"C": [1.85, 1.86, 1.86], "surface O": [1.72]}, "height_over_the_clean_face's_outermost_heavy_atom_ang": 2.0, "binding_energy_eV": {"r²SCAN": 100.83, "RPBE": 100.87, "PBEsol": 100.8}, "shifts": [{"from": "free SiMe3Cl's Si bonded to 3 C and Cl", "eV": {"r²SCAN": -0.99, "RPBE": -1.04, "PBEsol": -0.94}, "initial-state_part_in_r²SCAN_eV": 0.69, "final-state_part_in_r²SCAN_eV": -1.68}], "in_r²SCAN": {"bader_charge_without_and_with_the_hole_e": [2.88, 2.19], "species'_gain_of_bader_electrons_with_the_hole": 0.42, "correction_for_the_hole's_images_already_included_eV": -0.13}}, {"line": "Cl 2p3/2", "atom": "Cl2", "which_is": "Cl, bonded to 3 Mo of the surface", "atoms_like_it_with_itself": 1, "bond_lengths_ang": {"surface Mo": [2.48, 2.59, 2.67]}, "height_over_the_clean_face's_outermost_heavy_atom_ang": 0.8, "binding_energy_eV": {"r²SCAN": 198.94, "RPBE": 199.0, "PBEsol": 199.05}, "shifts": [{"from": "free SiMe3Cl's Cl bonded to Si", "eV": {"r²SCAN": -1.28, "RPBE": -1.36, "PBEsol": -1.12}, "initial-state_part_in_r²SCAN_eV": 1.87, "final-state_part_in_r²SCAN_eV": -3.15}], "in_r²SCAN": {"bader_charge_without_and_with_the_hole_e": [-0.57, -0.05], "species'_gain_of_bader_electrons_with_the_hole": 0.49, "correction_for_the_hole's_images_already_included_eV": -0.01}}, {"line": "C 1s", "atom": "C3", "which_is": "C in C3H9Si, bonded to 3 H and Si", "atoms_like_it_with_itself": 3, "bond_lengths_ang": {"H": [1.09, 1.09, 1.09], "Si": [1.86]}, "height_over_the_clean_face's_outermost_heavy_atom_ang": 2.4, "binding_energy_eV": {"r²SCAN": 284.02, "RPBE": 284.12, "PBEsol": 284.03}, "shifts": [{"from": "free SiMe3Cl's C bonded to 3 H and Si", "eV": {"r²SCAN": -1.03, "RPBE": -1.09, "PBEsol": -1.01}, "initial-state_part_in_r²SCAN_eV": 0.64, "final-state_part_in_r²SCAN_eV": -1.67}], "in_r²SCAN": {"bader_charge_without_and_with_the_hole_e": [-0.78, -1.44], "species'_gain_of_bader_electrons_with_the_hole": 0.25, "range_of_the_like_atoms'_initial-state_shifts_from_this_one_eV": [-0.12, 0.03], "correction_for_the_hole's_images_already_included_eV": -0.17}}, {"line": "Mo 3d5/2", "atom": "Mo4", "which_is": "surface Mo bonded to O and 10 Mo, and to Cl of the species", "atoms_like_it_with_itself": 2, "bond_lengths_ang": {"O": [2.08], "Mo": "2.60 to 3.24", "species Cl": [2.67]}, "height_over_the_clean_face's_outermost_heavy_atom_ang": -1.1, "binding_energy_eV": {"r²SCAN": 228.04, "RPBE": 228.0, "PBEsol": 228.0}, "shifts": [{"from": "the substrate's own line", "eV": {"r²SCAN": 0.14, "RPBE": 0.1, "PBEsol": 0.11}, "initial-state_part_in_r²SCAN_eV": 0.3, "final-state_part_in_r²SCAN_eV": -0.16}], "in_r²SCAN": {"bader_charge_without_and_with_the_hole_e": [0.46, 0.02], "range_of_the_like_atoms'_initial-state_shifts_from_this_one_eV": [0.0, 0.08], "correction_for_the_hole's_images_already_included_eV": 0.0}}, {"line": "O 1s", "atom": "O5", "which_is": "surface O bonded to 3 Mo, and to Si of the species", "atoms_like_it_with_itself": 1, "bond_lengths_ang": {"Mo": [2.12, 2.21, 2.25], "species Si": [1.72]}, "height_over_the_clean_face's_outermost_heavy_atom_ang": 0.3, "binding_energy_eV": {"r²SCAN": 531.28, "RPBE": 531.3, "PBEsol": 531.49}, "in_r²SCAN": {"bader_charge_without_and_with_the_hole_e": [-1.42, -0.91], "correction_for_the_hole's_images_already_included_eV": -0.02}}, {"line": "Mo 3d5/2", "atom": "Mo6", "which_is": "surface Mo bonded to 2 O and 10 Mo, and to Cl of the species", "atoms_like_it_with_itself": 1, "bond_lengths_ang": {"O": [2.06, 2.08], "Mo": "2.70 to 3.16", "species Cl": [2.59]}, "height_over_the_clean_face's_outermost_heavy_atom_ang": -1.1, "binding_energy_eV": {"r²SCAN": 228.3, "RPBE": 228.27, "PBEsol": 228.27}, "shifts": [{"from": "the substrate's own line", "eV": {"r²SCAN": 0.41, "RPBE": 0.37, "PBEsol": 0.37}, "initial-state_part_in_r²SCAN_eV": 0.54, "final-state_part_in_r²SCAN_eV": -0.13}], "in_r²SCAN": {"bader_charge_without_and_with_the_hole_e": [0.72, 0.26], "correction_for_the_hole's_images_already_included_eV": 0.0}}], "agreement_of_the_functionals": {"shifts_whose_sign_they_agree_on": 5, "shifts_whose_sign_they_disagree_on": 0, "their_mean_span": "0.10 eV, or 13% of the shifts' mean size"}, "clean_face's_top_atoms'_binding_energies_in_r²SCAN_eV": ["O bonded to 3 Mo, 0.0 Å deep: 530.12", "Mo bonded to 2 O and 10 Mo, 1.1 Å deep: 228.29", "Mo bonded to O and 10 Mo, 1.2 Å deep: 228.05", "Mo bonded to 14 Mo, 3.4 Å deep: 228.01"], "structure": {"about": "In Å, with z along the outward normal. The atoms with lines are numbered, and the rest of the species and the slab's nearest atoms follow.", "cell_ang": [[10.891, 0.0, 0.0], [-3.63, 10.268, 0.0], [0.0, 0.0, 22.0]], "atoms": ["Si1 0.00 0.00 0.00", "Cl2 -3.73 2.70 -1.13", "C3 1.71 -0.58 0.44", "Mo4 -3.49 4.48 -3.10", "O5 -0.09 0.12 -1.71", "Mo6 -5.17 1.80 -3.08", "H 1.82 -0.56 1.53", "H 1.92 -1.59 0.10", "H 2.48 0.09 0.03", "C -1.32 -1.20 0.50", "H -1.37 -1.28 1.59", "H -2.31 -0.88 0.16", "H -1.13 -2.20 0.10", "C -0.29 1.67 0.74", "H -1.29 2.06 0.52", "H -0.19 1.59 1.83", "H 0.44 2.41 0.39", "O -6.63 2.74 -1.98", "O -1.96 5.31 -1.97", "O -5.65 0.12 -1.96", "Mo 1.23 -0.79 -3.09", "Mo 0.33 1.77 -3.12", "Mo -1.65 -0.62 -3.15", "Mo -2.47 1.81 -3.07", "O -2.96 7.84 -1.98", "Mo -6.09 4.36 -3.10", "O -0.99 2.73 -1.97", "Mo -4.34 6.97 -3.15", "Mo -4.24 3.10 -5.32", "Mo -2.43 5.67 -5.30", "Mo -6.06 0.52 -5.32", "Mo -4.22 -0.79 -3.08", "Mo -7.98 1.88 -3.17", "Mo -0.59 4.34 -3.11", "Mo -5.16 5.67 -5.35", "Mo -7.07 -0.65 -3.17", "Mo -6.96 3.10 -5.31", "Mo -1.50 6.91 -3.10", "Mo -3.35 0.54 -5.34", "Mo -1.53 3.10 -5.28", "O -4.76 -2.42 -1.97"]}, "run_times": ["the ground state of a slab in VASP, in PBEsol and then RPBE and then r²SCAN (86 atoms): 2,814 s on 16 vCPUs (Intel Xeon).", "a core hole of a slab in VASP, in PBEsol and then RPBE and then r²SCAN, 6 runs (86 atoms): 2,458 to 8,526 s each on 16 vCPUs (AMD EPYC, Intel Xeon)."]}